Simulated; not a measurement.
{"material": "AlN with Mg on 16.7% of the cation sites and Ge on 16.7% of the cation sites, stress-free", "wanted": "its permittivity, stiffness and piezoelectric constants", "series": ["AlN with 8 Mg on cation sites and 8 X on cation sites, in a cell of 48 formula units, stress-free: the element X changes", "AlN with 8 X on cation sites and 8 Ge on cation sites, in a cell of 48 formula units, stress-free: the element X changes", "AlN with n Mg on cation sites and n Ge on cation sites, in a cell of 48 formula units, stress-free: the number n changes"], "method": "Plane-wave PAW DFT in our DFT code, at 0 K, in a neutral periodic cell of 48 formula units, Al32Mg8Ge8N48, with a smooth cutoff centred at 570 eV (510 in HSE06). Structures were searched with the learned potential PET-MAD, and relaxed on the forces of r²SCAN+rVV10. The cations are in one fixed quasi-random arrangement. The cell's a and c are relaxed, and it keeps its hexagonal shape. Values in r²SCAN, PBEsol, LDA and HSE06 are each relaxed again in that functional, on its own lattice. Gaps are between the last filled and the first empty level on four k-points that include Γ, after a search for lower electronic states. Optical permittivities and Born charges are by perturbation theory, on k-points that our DFT code refines. The ions' harmonic response, the stiffness and the Berry phases are by finite differences on the k-point (¼, ¼, ¼), and in HSE06 on those four points.", "definitions": "Permittivities are relative and at fixed strain, stiffnesses are at fixed field, and piezoelectric constants are the proper ones. All are those of one domain, with no part from moving walls, hopping defects or a change of phase. Axis 3 is c, from a cation to the anion that it bonds along c, and the tensors are averaged about it. d33f = e33/C33 and e31f = e31 − e33·C13/C33 are a clamped film's, kt² = e33²/(e33² + ε₀·ε33·C33), and the sound speed is the longitudinal one at open circuit. The effective polar frequency is that at which one vibration with all the Born charges' strength would give the ions' part of the permittivity. The shifts are means along axis 3, for a field or a strain along it, and linearity is tested only there. Coordinations are Hoppe's effective ones.", "known_errors": ["Mean errors of r²SCAN+rVV10 against measurements at room temperature, with marks that were set beforehand: undoped wurtzites' stiffness, 5% on 15 values (mark 10%); undoped wurtzites' piezoelectric constants, 17% on 6 values (mark 20%); undoped wurtzites' static permittivity, 8% on 5 values (mark 15%); AlScN's stiffness, 5% on 14 values (mark 10%) and 8% on 6 changes with doping (mark 50%); AlScN's piezoelectric constants e, 10% on 11 values (mark 20%) and 22% on 2 changes with doping (mark 50%); AlScN's piezoelectric constants d, 13% on 7 values (mark 30%); d33 in wurtzite alloys other than AlScN, 57% on 4 values (mark 30%), which misses; their gain in d33, 37% on 6 changes with doping (mark 50%); AlN alloys' coupling, 36% on 7 values (mark 30%) and 65% on 2 changes with doping (mark 50%), which misses; AlN alloys' sound speed, 6% on 5 values (mark 7%) and 20% on 3 changes with doping (mark 50%); AlN alloys' static permittivity, 19% on 8 values (mark 20%); wurtzites' optical permittivity, 12% on 11 values (mark 10%) and 37% on 5 changes with doping (mark 50%), which misses.", "For AlN and its alloys alone, the sizes were off by these amounts: static permittivity −35 to +15% (9 values); constants e −13 to +24% (14 values); constants d −22 to +28% (9 values); coupling −4 to +94% (7 values); stiffness −16 to +14% (19 values); optical permittivity −6 to −3% (3 values).", "Most alloys' measured values are films' or resonators', and laboratories differ by up to about half, so that error may not all be the method's. Strained films, GaN's piezoelectric constants and hosts other than AlN, GaN and ZnO weren't checked against measurements.", "Against denser k-meshes, in three alloys, the semilocal permittivities, stiffnesses and e33 moved by 0.2% at most, and the shears' e by under 2%.", "In 8 polar cells VASP, along our DFT code's patterns of shifts, differed on average by 12.6% in the ions' part of ε33, 1.2% in e33 and 0.3% in C33.", "In 12 nitride alloys, the standard deviation between two or three quasi-random arrangements was 0 to 8% in e33, 1 to 12% in d33f and 0 to 5% in ε33."], "phases": {"wurtzite": {"static_permittivity_33": {"r²SCAN+rVV10": 9.46, "r²SCAN": 9.49, "PBEsol": 10.17, "LDA": 9.87, "HSE06": 9.39}, "static_permittivity_11": {"r²SCAN+rVV10": 8.25, "r²SCAN": 8.28, "PBEsol": 8.83, "LDA": 8.59, "HSE06": 8.17}, "optical_permittivity_33": {"r²SCAN+rVV10": 4.62, "r²SCAN": 4.61, "PBEsol": 5.06, "LDA": 4.94, "HSE06": 4.48}, "optical_permittivity_11": {"r²SCAN+rVV10": 4.44, "r²SCAN": 4.43, "PBEsol": 4.84, "LDA": 4.72, "HSE06": 4.32}, "e33_C_per_m2": {"r²SCAN+rVV10": 1.34, "r²SCAN": 1.28, "PBEsol": 1.38, "LDA": 1.45, "HSE06": 1.34}, "e31_C_per_m2": {"r²SCAN+rVV10": -0.56, "r²SCAN": -0.54, "PBEsol": -0.59, "LDA": -0.62, "HSE06": -0.56}, "e15_C_per_m2": {"r²SCAN+rVV10": -0.32, "r²SCAN": -0.31, "PBEsol": -0.35, "LDA": -0.37, "HSE06": -0.33}, "d33_pm_per_V": {"r²SCAN+rVV10": 5.2, "r²SCAN": 4.9, "PBEsol": 5.9, "LDA": 6.0, "HSE06": 5.2}, "d31_pm_per_V": {"r²SCAN+rVV10": -2.2, "r²SCAN": -2.1, "PBEsol": -2.6, "LDA": -2.6, "HSE06": -2.2}, "d15_pm_per_V": {"r²SCAN+rVV10": -3.1, "r²SCAN": -2.9, "PBEsol": -3.6, "LDA": -3.7, "HSE06": -3.0}, "d33f_pm_per_V": {"r²SCAN+rVV10": 3.89, "r²SCAN": 3.75, "PBEsol": 4.36, "LDA": 4.36, "HSE06": 3.92}, "e31f_C_per_m2": {"r²SCAN+rVV10": -0.95, "r²SCAN": -0.9, "PBEsol": -1.01, "LDA": -1.07, "HSE06": -0.95}, "thickness_coupling_kt2_percent": {"r²SCAN+rVV10": 5.8, "r²SCAN": 5.4, "PBEsol": 6.3, "LDA": 6.8, "HSE06": 6.0}, "C33_GPa": {"r²SCAN+rVV10": 344, "r²SCAN": 343, "PBEsol": 318, "LDA": 334, "HSE06": 342}, "C11_GPa": {"r²SCAN+rVV10": 360, "r²SCAN": 358, "PBEsol": 333, "LDA": 351, "HSE06": 360}, "C12_GPa": {"r²SCAN+rVV10": 129, "r²SCAN": 125, "PBEsol": 124, "LDA": 132, "HSE06": 129}, "C13_GPa": {"r²SCAN+rVV10": 100, "r²SCAN": 97, "PBEsol": 98, "LDA": 104, "HSE06": 101}, "C44_GPa": {"r²SCAN+rVV10": 106, "r²SCAN": 107, "PBEsol": 97, "LDA": 101, "HSE06": 107}, "sound_speed_along_c_km_per_s": {"r²SCAN+rVV10": 9.94, "r²SCAN": 9.92, "PBEsol": 9.62, "LDA": 9.76, "HSE06": 9.92}, "gap_eV": {"r²SCAN+rVV10": 2.65, "r²SCAN": 2.65, "PBEsol": 2.09, "LDA": 2.29, "HSE06": 3.57}, "lattice_constants_A": {"r²SCAN+rVV10": [3.147, 5.047], "r²SCAN": [3.151, 5.055], "PBEsol": [3.156, 5.059], "LDA": [3.13, 5.018], "HSE06": [3.148, 5.043]}, "what_explains_them_in_r²SCAN+rVV10": {"c_over_a": 1.604, "mean_u": 0.381, "least_and_most_buckling_of_a_column_A": [0.45, 0.68], "volume_per_cation_site_A3": 21.64, "density_g_per_cm3": 3.695, "by_element": {"Al": {"coordination": 3.9, "bond_A": 1.889, "bader_charge_e": 2.5, "born_charge_11_33_e": [2.56, 2.68], "shift_against_N_pm_per_MV_per_cm": 0.21, "shift_against_N_pm_per_percent_of_strain": 0.85}, "Mg": {"coordination": 3.9, "bond_A": 2.035, "bader_charge_e": 1.69, "born_charge_11_33_e": [1.82, 1.98], "shift_against_N_pm_per_MV_per_cm": 0.25, "shift_against_N_pm_per_percent_of_strain": 1.36}, "Ge": {"coordination": 3.9, "bond_A": 1.872, "bader_charge_e": 2.06, "born_charge_11_33_e": [3.04, 3.17], "shift_against_N_pm_per_MV_per_cm": 0.22, "shift_against_N_pm_per_percent_of_strain": 0.82}, "N": {"coordination": 3.8, "bond_A": 1.902, "bader_charge_e": -2.29, "born_charge_11_33_e": [-2.51, -2.65]}}, "largest_shear_stress_that_the_held_shape_leaves_GPa": 0.4, "effective_polar_frequency_11_33_per_cm": [629, 587], "ions'_part_of_the_permittivity_33": {"linear": 4.84, "between fields of ±1 MV/cm": 4.83}, "with_the_ions_clamped": {"e33_C_per_m2": -0.46, "C33_GPa": 448}, "ions'_part_of_e33_C_per_m2": {"linear": 1.8, "between strains of ±0.5%": 1.8}}}}, "changes": {"from": "AlN, stress-free", "the wurtzite phase's static permittivity along c": {"r²SCAN+rVV10": 0.31, "r²SCAN": 0.32, "PBEsol": 0.38, "LDA": 0.34, "HSE06": 0.24, "methods_agree_on_the_sign": "yes"}, "the wurtzite phase's e33, in C/m²": {"r²SCAN+rVV10": -0.17, "r²SCAN": -0.18, "PBEsol": -0.21, "LDA": -0.19, "HSE06": -0.19, "methods_agree_on_the_sign": "yes"}, "the wurtzite phase's d33 with its plane clamped, in pm/V": {"r²SCAN+rVV10": -0.03, "r²SCAN": -0.06, "PBEsol": -0.12, "LDA": -0.07, "HSE06": -0.1, "methods_agree_on_the_sign": "too close to tell"}, "the wurtzite phase's thickness coupling kt², in %": {"r²SCAN+rVV10": -1.0, "r²SCAN": -1.0, "PBEsol": -1.3, "LDA": -1.1, "HSE06": -1.1, "methods_agree_on_the_sign": "yes"}, "the wurtzite phase's C33, in GPa": {"r²SCAN+rVV10": -40, "r²SCAN": -41, "PBEsol": -36, "LDA": -37, "HSE06": -39, "methods_agree_on_the_sign": "yes"}}, "r²SCAN+rVV10_structure_of_the_wurtzite_phase": {"cell_A": [[9.44, 0.0, 0.0], [0.0, 10.9, 0.0], [0.0, 0.0, 10.094]], "fractional_positions": {"Al": "0.9963 0.9989 0.9980; 0.1680 0.2460 0.0023; 0.0034 0.1628 0.2494; 0.9980 0.0008 0.5016; 0.1665 0.2495 0.5029; 0.0005 0.1667 0.7485; 0.1632 0.4135 0.7462; 0.9943 0.6684 0.2530; 0.1664 0.9214 0.2495; 0.0006 0.4991 0.5072; 0.9957 0.6663 0.7467; 0.1653 0.9181 0.7485; 0.3299 0.1640 0.2511; 0.4985 0.4160 0.2508; 0.4999 0.2475 0.5020; 0.3340 0.5006 0.0024; 0.5026 0.7487 0.9924; 0.5036 0.9230 0.2539; 0.5073 0.7559 0.5047; 0.5015 0.9138 0.7509; 0.8359 0.2484 0.9953; 0.6661 0.1644 0.2523; 0.6667 0.0005 0.5013; 0.8340 0.2450 0.5027; 0.6649 0.1677 0.7452; 0.8333 0.4154 0.7460; 0.6657 0.5001 0.9962; 0.8305 0.9212 0.2544; 0.6672 0.5000 0.5057; 0.8320 0.7550 0.5050; 0.6687 0.6667 0.7499; 0.8346 0.9210 0.7507", "Mg": "0.1670 0.4112 0.2492; 0.3377 0.9981 0.9942; 0.3362 0.0008 0.4996; 0.3355 0.1642 0.7448; 0.5032 0.4146 0.7485; 0.3363 0.6717 0.7485; 0.6666 0.0009 0.9952; 0.8275 0.7557 0.9936", "Ge": "0.0004 0.4986 0.9972; 0.1683 0.7493 0.9967; 0.1583 0.7537 0.5036; 0.4991 0.2528 0.0005; 0.3354 0.6658 0.2487; 0.3291 0.4941 0.5072; 0.8341 0.4141 0.2515; 0.6700 0.6683 0.2541", "N": "0.9979 0.9974 0.1899; 0.1643 0.2385 0.1865; 0.9996 0.1663 0.4376; 0.1638 0.4203 0.4488; 0.0014 0.0027 0.6874; 0.1536 0.2546 0.6873; 0.0019 0.1674 0.9399; 0.1650 0.4174 0.9445; 0.9870 0.5058 0.1854; 0.1663 0.7465 0.1908; 0.9986 0.6638 0.4409; 0.1529 0.9074 0.4342; 0.9976 0.5008 0.6932; 0.1523 0.7528 0.6842; 0.0104 0.6591 0.9378; 0.1547 0.9062 0.9394; 0.3343 0.9965 0.2043; 0.5023 0.2521 0.1923; 0.3323 0.1816 0.4357; 0.4989 0.4232 0.4392; 0.3322 0.9843 0.6995; 0.5119 0.2460 0.6798; 0.3369 0.1802 0.9487; 0.4991 0.4187 0.9559; 0.3425 0.5071 0.1913; 0.5027 0.7472 0.1926; 0.3302 0.6673 0.4396; 0.5139 0.9098 0.4364; 0.3224 0.4969 0.6857; 0.5149 0.7507 0.6837; 0.3302 0.6653 0.9542; 0.5036 0.9023 0.9343; 0.6685 0.0027 0.2002; 0.8338 0.2534 0.1886; 0.6689 0.1695 0.4379; 0.8350 0.4164 0.4374; 0.6693 0.0016 0.6893; 0.8350 0.2506 0.6899; 0.6652 0.1842 0.9367; 0.8369 0.4181 0.9407; 0.6698 0.5004 0.1931; 0.8302 0.7512 0.2021; 0.6687 0.6637 0.4387; 0.8345 0.9172 0.4434; 0.6812 0.5056 0.6861; 0.8345 0.7513 0.6915; 0.6568 0.6564 0.9373; 0.8435 0.9247 0.9309"}}, "run_times": ["one phase's search with PET-MAD, and its r²SCAN+rVV10 relaxations in our DFT code, 2 runs (96 atoms): 154 to 369 s each on 8 vCPUs (AMD EPYC, Intel Xeon).", "r²SCAN+rVV10 relaxations and responses to fields and strains, for 1 phase, in our DFT code (96 atoms): 767 s on 16 vCPUs (AMD EPYC).", "the phases relaxed again in r²SCAN, in our DFT code, with steps from PET-MAD (96 atoms): 41 s on 8 vCPUs (AMD EPYC).", "r²SCAN relaxations and responses to fields and strains, for 1 phase, in our DFT code (96 atoms): 566 s on 16 vCPUs (AMD EPYC).", "the phases relaxed again in PBEsol, in our DFT code, with steps from PET-MAD (96 atoms): 44 s on 8 vCPUs (AMD EPYC).", "PBEsol relaxations and responses to fields and strains, for 1 phase, in our DFT code (96 atoms): 489 s on 16 vCPUs (AMD EPYC).", "the phases relaxed again in LDA, in our DFT code, with steps from PET-MAD (96 atoms): 181 s on 8 vCPUs (Intel Xeon).", "LDA relaxations and responses to fields and strains, for 1 phase, in our DFT code (96 atoms): 449 s on 16 vCPUs (AMD EPYC).", "HSE06 relaxations and responses to fields and strains, for 1 phase, in our DFT code (96 atoms): 127 s on one H100."]}